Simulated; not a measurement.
{"formula": "Gd2O3", "space_group": "Ia-3", "property": "the band gap in LAK, TASK, mTASK or HLE17, semilocal stand-ins for a hybrid", "method": {"name": "a meta-GGA made for gaps, starting from the crystal as relaxed in r²SCAN", "program": "VASP 6.6.1", "settings": {"functional": "mTASK"}, "in_general": "Each meta-GGA is self-consistent on the ground state's structure and magnetic order, without spin–orbit coupling. Against measured gaps, our mean signed errors for s–p semiconductors and for insulators over 4.5 eV were: TASK +0.1 and −0.5 eV, mTASK +0.4 and +0.5, LAK −0.2 and −2.4, HLE17 −0.3 and −1.7, and r²SCAN −0.6 and −2.5. All were low for oxides with empty d shells, and TASK averaged −0.7 in oxides and fluorides. VASP gives the levels, and our own scripts find the band edges. Any check in GPAW calls Libxc through a wrapper of our own for LAK and HLE17, and makes some of its PAW files afresh."}, "values": {"band_gap_in_mTASK_in_eV": null, "excess_of_the_least_direct_gap_over_the_band_gap_in_mTASK_in_eV": null}, "structure": {"cell": {"a": 10.801}, "sites": [["Gd", "8a", 0, 0, 0], ["Gd", "24d", 0.2813, 0, 0.25], ["O", "48e", 0.0993, 0.1408, 0.6292]], "relaxed_in": "r²SCAN", "starting_structure": "a measured one from the Crystallography Open Database"}, "notes_on_the_results": {"notes": ["Band gap in mTASK, by VASP, on the structure and in the magnetic order that r²SCAN gave: not settled, since the electrons did not reach self-consistency. VASP's last run ended with a residual of 0.0466 in the density, where under 0.02 is needed."]}, "run_times": {"this_calculation": ["VASP, mTASK ground state and band-edge search, including its r²SCAN start, with its SCF unconverged (40 atoms, 3×3×3 k-mesh, spin-polarised): 6.1 h on 16 vCPUs (Intel Xeon)."]}}